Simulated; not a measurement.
{"series": "Core levels after a step on several surfaces: GaMe₃ dissociates at its bond to Me", "what_changes": "the surface", "about": "These values are gathered from the members' own records, and the series may have further members that aren't given here. A pair of members is compared in the methods that have both. The methods disagree on it if two put it in opposite orders, each by more than any stated margin, and it's otherwise too close to tell if one is within that margin. Signs are counted likewise. A percentage is null where the mean size is within the margin. Agreement between methods doesn't show that they're right.", "quantities": [{"quantity": "Ga 2p3/2 binding energy from the Fermi level, in eV", "methods_and_checks": ["Plane-wave PAW DFT in VASP 6.6.1, as the difference of total energies with and without a core hole, corrected on a surface for the hole's periodic images. Each functional takes the same structure, which r²SCAN+rVV10 in our DFT code relaxed, mostly from a learned potential's proposal. Each element's binding energies are tied to one measured line, so the functionals' agreement on their size shows little, and it's their changes between members that test them. The runs have a frozen core, and on our test molecules r²SCAN's 2p shifts of Al, Si, P and S were on average 6 to 7% larger than all-electron PySCF's, by up to 0.6 eV, and some metals' were off by as large a share or more. A small shift whose initial- and final-state parts nearly cancel can be off by a larger one. A member with unlike atoms of an element gives the sort that its note names. Unless the quantity names an element, that atom can be of another element from one member to the next, as the one that binds comes first. Outside metals each face has its own zero, its vacuum level, so a change of binding energy between faces includes that of their potentials, and spectra wouldn't show it as it stands. Members can differ in their site and coverage, and their own records have the known errors."], "members": [{"member": "bare Al(111)", "note": "2p3/2 of Ga in C2H6Ga, bonded to 2 C, and to 3 Al of the surface; its sort is unchecked against measurements", "r²SCAN": 1116.27, "RPBE": 1116.25, "PBEsol": 1116.24}, {"member": "bare Co(0001)", "note": "2p3/2 of Ga in C2H6Ga, bonded to 2 C, and to 3 Co of the surface; its sort is unchecked against measurements", "r²SCAN": 1116.16, "RPBE": 1116.13, "PBEsol": 1116.09}, {"member": "bare Ir(111)", "note": "2p3/2 of Ga in C2H6Ga, bonded to 2 C, and to 3 Ir of the surface; its sort is unchecked against measurements", "r²SCAN": 1115.9, "RPBE": 1115.91, "PBEsol": 1115.89}, {"member": "bare Mo(110)", "note": "2p3/2 of Ga in C2H6Ga, bonded to 2 C, and to 4 Mo of the surface; its sort is unchecked against measurements", "r²SCAN": 1116.05, "RPBE": 1116.06, "PBEsol": 1116.04}, {"member": "bare Pt(111)", "note": "2p3/2 of Ga in C2H6Ga, bonded to 2 C, and to 3 Pt of the surface; its own record has a doubt; its sort is unchecked against measurements", "r²SCAN": 1115.84, "RPBE": 1115.86, "PBEsol": 1115.81}, {"member": "bare Ru(0001)", "note": "2p3/2 of Ga in C2H6Ga, bonded to 2 C, and to 3 Ru of the surface; its own record has a doubt; its sort is unchecked against measurements", "r²SCAN": 1116.04, "RPBE": 1116.03, "PBEsol": 1116.0}, {"member": "bare Ta(110)", "note": "2p3/2 of Ga in C2H6Ga, bonded to 2 C, and to 4 Ta of the surface; its sort is unchecked against measurements", "r²SCAN": 1116.14, "RPBE": 1116.16, "PBEsol": 1116.15}, {"member": "bare TiN(100)", "note": "2p3/2 of Ga in C2H6Ga, bonded to 2 C, and to N and Ti of the surface; its own record has a doubt; its sort is unchecked against measurements", "r²SCAN": 1116.27, "RPBE": 1116.2, "PBEsol": 1116.18}, {"member": "bare W(110)", "note": "2p3/2 of Ga in C2H6Ga, bonded to 2 C, and to 4 W of the surface; its sort is unchecked against measurements", "r²SCAN": 1116.1, "RPBE": 1116.1, "PBEsol": 1116.09}], "agreement": {"margin": 0.1, "all methods": {"on_each_member's_sign": {"agree": 9, "disagree": 0}, "on_each_pair's_order": {"agree": 20, "disagree": 0, "too_close_to_tell": 16}}, "RPBE against r²SCAN": {"on_each_member's_sign": {"agree": 9, "disagree": 0}, "on_each_pair's_order": {"agree": 20, "disagree": 0, "too_close_to_tell": 16}, "mean_difference": -0.00778, "mean_absolute_difference_as_percent_of_the_mean_size": 0.0, "mean_absolute_difference_in_changes_between_members_as_percent_of_their_mean_size": 18.7}, "PBEsol against r²SCAN": {"on_each_member's_sign": {"agree": 9, "disagree": 0}, "on_each_pair's_order": {"agree": 20, "disagree": 0, "too_close_to_tell": 16}, "mean_difference": -0.0311, "mean_absolute_difference_as_percent_of_the_mean_size": 0.0, "mean_absolute_difference_in_changes_between_members_as_percent_of_their_mean_size": 20.9}}}, {"quantity": "C 1s binding energy from the Fermi level, in eV", "methods_and_checks": ["Plane-wave PAW DFT in VASP 6.6.1, as the difference of total energies with and without a core hole, corrected on a surface for the hole's periodic images. Each functional takes the same structure, which r²SCAN+rVV10 in our DFT code relaxed, mostly from a learned potential's proposal. Each element's binding energies are tied to one measured line, so the functionals' agreement on their size shows little, and it's their changes between members that test them. The runs have a frozen core, and on our test molecules r²SCAN's 2p shifts of Al, Si, P and S were on average 6 to 7% larger than all-electron PySCF's, by up to 0.6 eV, and some metals' were off by as large a share or more. A small shift whose initial- and final-state parts nearly cancel can be off by a larger one. A member with unlike atoms of an element gives the sort that its note names. Unless the quantity names an element, that atom can be of another element from one member to the next, as the one that binds comes first. Outside metals each face has its own zero, its vacuum level, so a change of binding energy between faces includes that of their potentials, and spectra wouldn't show it as it stands. Members can differ in their site and coverage, and their own records have the known errors."], "members": [{"member": "bare Al(111)", "note": "1s of C in CH3, bonded to 3 H, and to Al of the surface; its sort is unchecked against measurements", "r²SCAN": 283.08, "RPBE": 283.14, "PBEsol": 283.21}, {"member": "bare Co(0001)", "note": "1s of C in CH3, bonded to 3 H, and to 3 Co of the surface; its sort is unchecked against measurements", "r²SCAN": 283.77, "RPBE": 283.89, "PBEsol": 283.93}, {"member": "bare Ir(111)", "note": "1s of C in CH3, bonded to 3 H, and to Ir of the surface; its sort is unchecked against measurements", "r²SCAN": 282.7, "RPBE": 282.8, "PBEsol": 282.82}, {"member": "bare Mo(110)", "note": "1s of C in CH3, bonded to 3 H, and to 3 Mo of the surface; its sort is unchecked against measurements", "r²SCAN": 284.2, "RPBE": 284.26, "PBEsol": 284.31}, {"member": "bare Pt(111)", "note": "1s of C in CH3, bonded to 3 H, and to Pt of the surface; its own record has a doubt; its sort is unchecked against measurements", "r²SCAN": 282.94, "RPBE": 283.01, "PBEsol": 283.0}, {"member": "bare Ru(0001)", "note": "1s of C in CH3, bonded to 3 H, and to 3 Ru of the surface; its own record has a doubt; its sort is unchecked against measurements", "r²SCAN": 284.12, "RPBE": 284.19, "PBEsol": 284.25}, {"member": "bare Ta(110)", "note": "1s of C in CH3, bonded to 3 H, and to 3 Ta of the surface; its sort is unchecked against measurements", "r²SCAN": 284.22, "RPBE": 284.26, "PBEsol": 284.32}, {"member": "bare TiN(100)", "note": "1s of C in CH3, bonded to 3 H, and to Ti of the surface; its own record has a doubt; its sort is unchecked against measurements", "r²SCAN": 283.08, "RPBE": 283.08, "PBEsol": 283.07}, {"member": "bare W(110)", "note": "1s of C in CH3, bonded to 3 H, and to 3 W of the surface; its sort is unchecked against measurements", "r²SCAN": 284.44, "RPBE": 284.51, "PBEsol": 284.56}], "agreement": {"margin": 0.1, "all methods": {"on_each_member's_sign": {"agree": 9, "disagree": 0}, "on_each_pair's_order": {"agree": 31, "disagree": 0, "too_close_to_tell": 5}}, "RPBE against r²SCAN": {"on_each_member's_sign": {"agree": 9, "disagree": 0}, "on_each_pair's_order": {"agree": 31, "disagree": 0, "too_close_to_tell": 5}, "mean_difference": 0.0656, "mean_absolute_difference_as_percent_of_the_mean_size": 0.0, "mean_absolute_difference_in_changes_between_members_as_percent_of_their_mean_size": 4.9}, "PBEsol against r²SCAN": {"on_each_member's_sign": {"agree": 9, "disagree": 0}, "on_each_pair's_order": {"agree": 31, "disagree": 0, "too_close_to_tell": 5}, "mean_difference": 0.102, "mean_absolute_difference_as_percent_of_the_mean_size": 0.0, "mean_absolute_difference_in_changes_between_members_as_percent_of_their_mean_size": 6.8}}}, {"quantity": "shift from the substrate's own line, of a surface atom that the species has changed, in eV", "methods_and_checks": ["Plane-wave PAW DFT in VASP 6.6.1, as the difference of total energies with and without a core hole, corrected on a surface for the hole's periodic images. Each functional takes the same structure, which r²SCAN+rVV10 in our DFT code relaxed, mostly from a learned potential's proposal. Each element's binding energies are tied to one measured line, so the functionals' agreement on their size shows little, and it's their changes between members that test them. The runs have a frozen core, and on our test molecules r²SCAN's 2p shifts of Al, Si, P and S were on average 6 to 7% larger than all-electron PySCF's, by up to 0.6 eV, and some metals' were off by as large a share or more. A small shift whose initial- and final-state parts nearly cancel can be off by a larger one. A member with unlike atoms of an element gives the sort that its note names. Unless the quantity names an element, that atom can be of another element from one member to the next, as the one that binds comes first. Outside metals each face has its own zero, its vacuum level, so a change of binding energy between faces includes that of their potentials, and spectra wouldn't show it as it stands. Members can differ in their site and coverage, and their own records have the known errors."], "members": [{"member": "bare Al(111)", "note": "2p3/2 of surface Al bonded to 6 Al, and to C of the species; its sort is unchecked against measurements", "r²SCAN": -0.09, "RPBE": -0.04, "PBEsol": -0.02}, {"member": "bare Co(0001)", "note": "2p3/2 of surface Co bonded to 9 Co, and to C of the species; its own record has a doubt; its sort is unchecked against measurements", "r²SCAN": -0.06, "RPBE": -0.13, "PBEsol": -0.15}, {"member": "bare Ir(111)", "note": "4f7/2 of surface Ir bonded to 9 Ir, and to C of the species; its sort is unchecked against measurements", "r²SCAN": -0.33, "RPBE": -0.32, "PBEsol": -0.32}, {"member": "bare Mo(110)", "note": "3d5/2 of surface Mo bonded to 10 Mo, and to C and Ga of the species; its sort is unchecked against measurements", "r²SCAN": -0.11, "RPBE": -0.12, "PBEsol": -0.12}, {"member": "bare Pt(111)", "note": "4f7/2 of surface Pt bonded to 9 Pt, and to C of the species; its own record has a doubt; its sort is unchecked against measurements", "r²SCAN": 0.47, "RPBE": 0.38, "PBEsol": 0.34}, {"member": "bare Ru(0001)", "note": "3d5/2 of surface Ru bonded to 9 Ru, and to C of the species; its own record has a doubt; its sort is unchecked against measurements", "r²SCAN": -0.21, "RPBE": -0.2, "PBEsol": -0.18}, {"member": "bare Ta(110)", "note": "4f7/2 of surface Ta bonded to H and 10 Ta, and to C of the species; its sort is unchecked against measurements", "r²SCAN": 0.33, "RPBE": 0.31, "PBEsol": 0.32}, {"member": "bare TiN(100)", "note": "2p3/2 of surface Ti bonded to 5 N, and to C of the species; its own record has a doubt; its sort is unchecked against measurements", "r²SCAN": 0.42, "RPBE": 0.3, "PBEsol": 0.27}, {"member": "bare W(110)", "note": "4f7/2 of surface W bonded to 10 W, and to C of the species; its sort is unchecked against measurements", "r²SCAN": -0.2, "RPBE": -0.2, "PBEsol": -0.19}, {"member": "bare wurtzite ZnO(10-10)", "note": "2p3/2 of surface Zn bonded to 3 O, and to C of the species; its sort is unchecked against measurements", "r²SCAN": -0.24, "HSE06": -0.33, "PBEsol": -0.19}], "agreement": {"margin": 0.1, "all methods": {"on_each_member's_sign": {"agree": 8, "disagree": 0, "too_close_to_tell": 2}, "on_each_pair's_order": {"agree": 29, "disagree": 0, "too_close_to_tell": 16}}, "PBEsol against r²SCAN": {"on_each_member's_sign": {"agree": 8, "disagree": 0, "too_close_to_tell": 2}, "on_each_pair's_order": {"agree": 29, "disagree": 0, "too_close_to_tell": 16}, "mean_difference": -0.022, "mean_absolute_difference_as_percent_of_the_mean_size": 22.8, "mean_absolute_difference_in_changes_between_members_as_percent_of_their_mean_size": 26.2}, "RPBE against r²SCAN": {"on_each_member's_sign": {"agree": 7, "disagree": 0, "too_close_to_tell": 2}, "on_each_pair's_order": {"agree": 25, "disagree": 0, "too_close_to_tell": 11}, "mean_difference": -0.0267, "mean_absolute_difference_as_percent_of_the_mean_size": 17.1, "mean_absolute_difference_in_changes_between_members_as_percent_of_their_mean_size": 18.7}}}]}